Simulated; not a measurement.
{"formula": "K6InTe4Cl", "space_group": "P6_3mc", "property": "lattice thermal conductivity", "of": {"temperature_K": 600}, "method": {"name": "the phonons' Boltzmann equation with three-phonon, four-phonon and isotope scattering, and wave-like tunnelling between branches, on forces from r²SCAN+rVV10", "program": "The DFT code, phono3py 4.13 and FourPhonon 1.3, with our own scripts for the force constants", "known_error": "In our tests near 300 K, some in PBEsol, crystals that were too anharmonic for this method or had imaginary modes came out at 0.3 to 4 times the measured value."}, "notes": ["An element's sites are numbered in the order in which the structure lists them.", "Wavevectors q are in the reciprocal axes of the conventional cell.", "The values leave out spin–orbit coupling.", "The remaining notes are on the crystal's structure and ground state.", "The gap in r²SCAN+rVV10 is typically 20 to 30% too narrow, by our tests.", "With spin–orbit coupling a gap in r²SCAN+rVV10 is usually too narrow, so it needn't be nearer the real one than the gap without."], "caution": "Some of these results are doubtful; see the notes after them.", "values": {"conductivity_W_per_m_K": null}, "structure": {"cell": {"a": 11.31, "c": 7.908}, "sites": [["K", "6c", 0.1244, 0.8756, 0], ["K", "6c", 0.4805, 0.5195, 0.2989], ["In", "2b", "1/3", "2/3", 0.6824], ["Te", "2b", "1/3", "2/3", 0.0361], ["Te", "6c", 0.1979, 0.8021, 0.5752], ["Cl", "2a", 0, 0, 0.2571]], "relaxed_in": "r²SCAN+rVV10", "starting_structure": "a measured one from the Crystallography Open Database"}, "ground_state": {"method": "r²SCAN+rVV10", "program": "dft", "energy_above_hull_meV_per_atom": 0, "magnetic_order": "none"}, "notes_on_the_results": {"notes": ["The conductivity isn't settled, since in displacements as large as thermal motion's at 600 K the cubic forces are 38.9% of the harmonic ones, and we trust force constants of the lattice at rest only up to 30%. The fitted force constants give no imaginary phonon.", "Its phonons' widths are on average 15.2% of their frequencies, counting none as over 100%, where we trust this perturbation theory only up to 8%. Without four-phonon scattering, whose calculated rates are unsure once they are so high, the mean width would be 7.9%. The solution itself came to 0.25 W/(m K), as a mean over directions. That and the figures below may be far off, and count as no values. In our tests, crystals that were too anharmonic mostly came out at 0.4 to 0.9 times their measured conductivities, but CuI at 4 times. The force constants were fitted to the forces in 58 randomly displaced supercells, with Born charges found by perturbation theory with r²SCAN.", "By direction, the solution came to 0.26 W/(m K) in the plane of a and b, and 0.24 along c.", "The heat capacity is 1.13 MJ/(m³ K). In displacements as large as classical thermal motion's, the cubic forces are 39% of the harmonic ones. The strongest bonds set that figure, which says little of a loosely held atom. Over all the modes, most of which carry little heat, the phonons' widths are on average 15.2% of their frequencies, and would be 7.9% without four-phonon scattering. Four-phonon collisions make 30% of the scattering of those that carry the heat.", "Half of the heat is carried by phonons below 21 cm⁻¹, and nine tenths below 83, in a spectrum that reaches 188. Half is carried by free paths of over 5.5 nm, in modes that hold 0.45% of the heat capacity. Half is carried by phonons that are faster than 1.5 km/s, and half by those that live longer than 3.2 ps. These medians follow whichever modes still carry the heat, so more scattering can raise them.", "By frequency, in steps of 20 cm⁻¹ from zero, the shares of the heat are 49, 27, 9, 4, 2, 2 and 2%, with 4% above 140. By branch, counted from the lowest at each wavevector, the first 6 carry 30, 20, 21, 1, 1 and 1%, and the other 66 together 25%.", "These are the 8 modes with the largest shares of the heat on this mesh of 225 wavevectors, each with its number of equivalent wavevectors, its frequency, speed and lifetime, and their joint share: branch 3 at q = (0, 0, 1/9), ×2, 11 cm⁻¹, 2.3 km/s, 32 ps, 9.9%; branch 1 at q = (1/5, 0, 1/9), ×12, 13 cm⁻¹, 1.5 km/s, 10 ps, 9.8%; branch 3 at q = (1/5, 0, 0), ×6, 22 cm⁻¹, 2.9 km/s, 3.2 ps, 6.8%; branch 2 at q = (1/5, 0, 0), ×6, 13 cm⁻¹, 1.8 km/s, 7.7 ps, 6.1%; branch 1 at q = (1/5, 0, 0), ×6, 12 cm⁻¹, 1.6 km/s, 7.8 ps, 5.4%; branch 2 at q = (1/5, 0, 1/9), ×12, 15 cm⁻¹, 1.6 km/s, 4.8 ps, 5.3%; branch 3 at q = (1/5, 0, 1/9), ×12, 24 cm⁻¹, 2.6 km/s, 1.6 ps, 4.2%; branch 1 at q = (1/5, 0, 2/9), ×12, 17 cm⁻¹, 1.3 km/s, 7.0 ps, 3.8%. The modes nearest Γ also stand for the longer waves that the mesh misses, so their shares, and those of the lowest frequencies, depend on the mesh. The four-phonon rates are sampled at random, so the lifetime and share of a mode that is scattered mostly that way can be far off.", "It would be 22% higher without four-phonon scattering, the same with one isotope of each element, and the same by relaxation times. Tunnelling between modes gives 60% of it, or 0.15 W/(m K), which is left out of the shares of the heat above. Our own correction for the longest sound waves, which phono3py's mesh samples poorly, gives 7% of the conductivity. In grains of 100 nm, whose walls scatter every phonon, it is 0.24 W/(m K), or 96% as much. That includes 0.15 W/(m K) of tunnelling, which was calculated again with the walls' scattering added to the modes' widths. Of the heat in those grains, tunnelling aside, half is carried below 21 cm⁻¹ and nine tenths below 96, and the lowest three branches carry 68%. With tunnelling, the conductivity within such a grain is 0.25 W/(m K) along a, 0.25 along b and 0.22 along c. Tunnelling isn't calculated again for the mean values without four-phonon scattering and with one isotope of each element, but is held at 0.15 W/(m K).", "By the fitted force constants, the lowest optical mode at Γ is 28 cm⁻¹, moving the atoms mostly perpendicular to c, with 78% of its kinetic energy on Te (67% on Te1 and 11% on Te2) and 21% on K (20% on K2); and the lowest mode of the waves that double the cell, at M, is 25 cm⁻¹, moving the atoms mostly along c, with 67% of its kinetic energy on Te (48% on Te2 and 19% on Te1), 18% on In and 15% on K (12% on K2). Under 40 cm⁻¹ the fit can be off by tens of cm⁻¹, and can hide a weak instability. A mode can be low because its atoms are heavy, so these shares needn't show which atom is held most loosely.", "At 600 K its phonons are strongly damped. Heat then also shifts their frequencies, which is left out, and can change the value by a third or more.", "A separate calculation of its harmonic spectrum, by frozen waves, found no imaginary mode at its own wavevectors.", "The remaining notes are on the crystal's structure and ground state.", "The ground state's band edges weren't searched for again with spin–orbit coupling, so its gap with that may be too wide."]}, "run_times": {"this_property": ["Drawing of randomly displaced supercells: 2 s on 4 vCPUs (AMD EPYC).", "r²SCAN+rVV10 single point, 62 runs: from 13 s (96 atoms, 1 k-point) to 64 s (120 atoms, 4 k-points) on 16 vCPUs (AMD EPYC), summing to 27 min.", "r²SCAN DFPT permittivity and Born charges with their ground state (24 atoms, 36 k-points, further k-points of its own for the field's response): 41 s on 16 vCPUs (AMD EPYC).", "phono3py and FourPhonon, phonon Boltzmann transport with three-phonon scattering and randomly sampled four-phonon processes, after a fit of force constants to given forces (24 atoms, 225 three-phonon q-points): 3.0 min on 16 vCPUs (AMD EPYC).", "Together these used 8.2 vCPU-hours."]}}